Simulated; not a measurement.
{"material": "amorphous SiO₂/largely crystalline HfO₂ with an oxide layer of 50% B and 50% In", "family": "dipole layers between amorphous silica and largely crystalline hafnia", "design": {"dopant": "B", "codopant": "In", "share": 50}, "added_cations_1e14_per_cm2": {"B": 3.63, "In": 3.63}, "method": "Learned potentials made this structure. NEP89 quenched the two films, and PET-MAD relaxed them, and then, with every mass set to 25 u, melted the middle of the stack at 5000 K, held it at 3200 K for 4.5 ps, cooled it to 1400 K in 9 ps and then to 100 K, and relaxed it. r²SCAN at 500 eV (PAW, Γ point, dipole correction) then relaxed it for up to 12 steps, towards 0.12 eV/Å. Atoms tagged 0 stayed where the potentials put them, and those tagged 2 moved as one body. The undoped stacks' and crystalline oxides' values were calculated beforehand in the DFT code, with the same PAW files. A threshold shift is the vacuum step of a blank, which is the same stack with a layer of HfO₂, less this stack's.", "check_against_measurements": "This method missed its check: for six elements, differences between mean shifts were 0.32 V off, where 0.25 was allowed and predicting no change gives 0.44. That supports a large change's direction, and not its size. The other quantities are unchecked. No measured shift was compared for B. No measured shift was compared for In.", "limits": "There is no silicon channel, gate metal or fixed charge, and the layer was put at the interface by hand. The potentials have no explicit long-range electrostatics. PET-MAD's energies favour large dipoles more than r²SCAN's do, so it probably exaggerates differences between layers. The slab's free faces can set its gap. The melt's height is fixed by an assumed volume for each oxide, which the added thickness mostly repeats.", "note": "This is one small glass. Its step scatters from glass to glass by 0.6 to 1.2 V, depending on the layer, so only the mean of many is a prediction. A state's shares are as the DFT code divides it among the atoms, and another division would give other shares.", "zero_of_the_shifts": "The blank only adds HfO₂ to HfO₂, which should shift nothing, yet its vacuum step lies 0.26 ± 0.05 V from that of the stack with no layer, for an unknown cause. So the zero of these shifts is unsure by about that much, and those from the blank were mostly more negative than the measured ones. This layer's mean shift is negative from the blank and positive from the stack with no layer, so the calculation doesn't show which way it moves a threshold.", "threshold_shift_of_all_cells_V": {"mean": -0.071, "standard_error": 0.074, "cells": 126, "mean_from_the_stack_with_no_layer": 0.189}, "r2SCAN": {"vacuum_step_hafnia_less_silica_eV": -1.052, "slab_gap_eV": 3.975, "highest_filled_state_shares": {"O": 0.95, "Si": 0.0, "Hf": 0.04, "B": 0.0, "In": 0.01}, "lowest_empty_state_shares": {"O": 0.56, "Si": 0.03, "Hf": 0.06, "B": 0.02, "In": 0.32}, "threshold_shift_V": -0.571, "largest_force_left_eV_per_angstrom": 0.101, "dopants": {"B": {"effective_coordination_number": 2.71, "oxygen_bond_angstrom": 1.345, "share_of_its_oxygens_on_Si": 0.0, "share_of_its_oxygens_on_Hf": 0.82}, "In": {"effective_coordination_number": 4.59, "oxygen_bond_angstrom": 2.113, "share_of_its_oxygens_on_Si": 0.19, "share_of_its_oxygens_on_Hf": 0.69}}, "Si_O_Si_bridges": 46, "oxygens_on_one_Si": 4, "O_O_bonds": 0}, "structure_from_the_learned_potentials": {"cell_angstrom": [10.5, 10.5, 29.0], "elements": "O Si O Si O O O Si Si Si Si O O O O O O O Si O O O O O O O O Si Si O O O Si Si Si Si O O O O O Si O Si Si O O Si O O O Si Si Si O O Si O O O O O O O O O O Si Si O O Si O O O O Hf O Hf O Hf O O O O O O O Hf O O O O Hf O Hf Hf Hf Hf Hf O O O O O O O O Hf Hf O O O O O O O O Hf Hf O O Hf O Hf O O Hf O Hf O Hf O O Hf O Hf O Hf Hf O Hf O O O O O O B In O O O B O O O In In O B In O B", "tags": "11100011011101111000110011011101001011001111000111100000000100000100000112211211111112122112122122112222121111211122211212222222211211212212112211111111111111111111", "positions_angstrom": [[8.422, 5.841, 12.151], [4.106, 10.078, 13.173], [6.299, 3.009, 9.371], [8.991, 2.382, 6.513], [5.299, 9.043, 7.412], [9.316, 6.219, 5.427], [2.803, 3.791, 12.381], [8.984, 1.826, 11.736], [4.609, 7.704, 7.995], [2.2, 5.084, 11.533], [5.487, 3.705, 10.566], [1.753, 9.998, 10.286], [9.418, 9.768, 7.774], [3.465, 1.085, 12.969], [7.014, 5.682, 9.916], [3.144, 6.438, 11.665], [4.44, 4.784, 9.892], [3.86, 3.095, 8.3], [1.38, 1.75, 6.872], [6.755, 5.609, 5.419], [2.867, 2.896, 19.389], [4.494, 7.678, 9.635], [10.026, 8.776, 5.426], [5.055, 3.831, 6.16], [6.21, 4.414, 11.848], [8.034, 1.48, 10.468], [8.08, 2.36, 7.866], [4.346, 7.511, 11.26], [9.691, 4.984, 11.469], [8.256, 9.107, 13.941], [10.437, 7.407, 7.624], [9.49, 3.39, 11.629], [5.292, 5.45, 6.093], [2.692, 6.386, 6.444], [2.52, 0.718, 9.548], [8.342, 5.941, 9.052], [5.837, 7.035, 11.891], [9.623, 5.42, 9.894], [0.071, 2.704, 6.785], [8.96, 0.892, 5.808], [1.984, 4.616, 9.971], [3.384, 2.321, 11.926], [0.667, 5.405, 12.055], [0.362, 9.844, 11.143], [9.948, 10.167, 6.276], [8.339, 5.241, 7.612], [8.464, 3.611, 5.594], [7.269, 1.744, 9.102], [10.241, 0.824, 11.405], [0.465, 9.257, 12.671], [4.876, 2.448, 11.37], [4.161, 2.634, 6.778], [5.199, 0.071, 7.927], [8.218, 5.172, 5.993], [0.951, 0.298, 6.273], [2.693, 2.35, 6.106], [10.4, 7.28, 5.994], [2.547, 5.174, 7.537], [3.906, 0.121, 8.905], [10.078, 8.811, 10.128], [8.208, 7.57, 8.893], [5.4, 6.366, 7.46], [3.919, 6.022, 5.409], [6.625, 0.3, 8.634], [1.715, 1.569, 8.435], [2.525, 1.864, 10.671], [4.995, 1.237, 6.801], [9.597, 8.398, 8.624], [3.162, 4.442, 8.865], [3.12, 7.67, 7.338], [1.366, 6.71, 5.592], [6.901, 5.832, 11.531], [7.83, 4.377, 17.792], [1.859, 9.657, 23.586], [1.86, 6.159, 23.591], [0.129, 4.14, 17.874], [4.145, 4.465, 19.504], [1.857, 2.656, 23.587], [2.847, 8.121, 15.622], [0.398, 5.941, 19.96], [4.021, 0.882, 19.451], [8.363, 8.203, 17.636], [6.617, 9.887, 16.105], [5.233, 6.161, 19.949], [1.041, 9.089, 16.048], [4.264, 4.409, 21.577], [2.521, 3.183, 16.433], [9.513, 4.414, 21.576], [3.01, 7.908, 23.162], [2.592, 0.825, 17.967], [8.218, 1.004, 17.58], [9.517, 7.907, 21.577], [8.158, 9.749, 19.632], [3.006, 0.907, 23.159], [6.785, 0.91, 21.773], [9.339, 8.011, 19.385], [0.424, 9.657, 22.057], [5.674, 6.158, 22.061], [1.459, 2.659, 17.964], [6.754, 9.648, 18.091], [9.51, 0.913, 21.574], [1.539, 4.409, 21.772], [9.55, 9.661, 23.525], [9.548, 2.661, 23.527], [5.755, 7.864, 18.015], [9.552, 6.159, 23.533], [2.906, 9.56, 19.719], [6.626, 6.393, 15.52], [10.08, 9.26, 14.447], [9.32, 4.362, 19.324], [6.789, 4.41, 21.771], [2.695, 6.223, 19.195], [8.111, 2.627, 19.57], [3.185, 9.545, 14.382], [4.26, 0.908, 21.577], [7.111, 6.158, 23.59], [4.301, 9.66, 23.535], [5.545, 0.909, 18.146], [6.638, 2.725, 18.076], [8.256, 0.909, 23.158], [0.182, 2.523, 19.904], [4.301, 6.156, 23.53], [8.26, 7.908, 23.161], [1.544, 7.908, 21.771], [3.006, 4.406, 23.161], [7.108, 2.661, 23.588], [6.791, 7.907, 21.773], [5.67, 2.66, 22.061], [7.11, 9.657, 23.587], [9.318, 0.984, 19.524], [1.813, 6.35, 15.193], [5.672, 9.658, 22.062], [8.386, 6.244, 19.452], [5.409, 9.622, 19.882], [0.421, 2.659, 22.058], [9.387, 0.481, 15.531], [8.258, 4.409, 23.16], [1.535, 0.908, 21.77], [1.559, 9.624, 18.152], [0.423, 6.16, 22.061], [3.226, 8.453, 17.506], [4.234, 7.94, 19.382], [4.266, 7.914, 21.58], [4.298, 2.658, 23.529], [8.277, 1.599, 13.138], [9.982, 7.136, 14.713], [5.663, 10.179, 13.602], [4.033, 8.968, 11.944], [5.309, 6.148, 15.096], [4.428, 3.355, 15.893], [0.197, 9.774, 19.773], [4.693, 5.022, 14.821], [0.797, 7.616, 18.481], [9.374, 0.797, 16.827], [5.132, 4.18, 17.778], [5.402, 2.768, 19.907], [4.637, 7.371, 14.861], [6.505, 8.418, 14.668], [7.17, 6.334, 17.619], [6.274, 2.397, 15.945], [1.35, 6.547, 19.173], [7.165, 0.893, 14.681], [0.026, 0.903, 17.645], [0.604, 6.63, 14.954]]}, "structure_after_r2SCAN": {"cell_angstrom": [10.5, 10.5, 29.0], "elements": "O Si O Si O O O Si Si Si Si O O O O O O O Si O O O O O O O O Si Si O O O Si Si Si Si O O O O O Si O Si Si O O Si O O O Si Si Si O O Si O O O O O O O O O O Si Si O O Si O O O O Hf O Hf O Hf O O O O O O O Hf O O O O Hf O Hf Hf Hf Hf Hf O O O O O O O O Hf Hf O O O O O O O O Hf Hf O O Hf O Hf O O Hf O Hf O Hf O O Hf O Hf O Hf Hf O Hf O O O O O O B In O O O B O O O In In O B In O B", "tags": "11100011011101111000110011011101001011001111000111100000000100000100000112211211111112122112122122112222121111211122211212222222211211212212112211111111111111111111", "positions_angstrom": [[8.426, 5.7, 12.125], [4.203, 9.966, 13.097], [6.347, 2.958, 9.425], [8.991, 2.382, 6.513], [5.299, 9.043, 7.412], [9.316, 6.219, 5.427], [2.761, 3.681, 12.378], [9.104, 1.723, 11.667], [4.609, 7.704, 7.995], [2.207, 4.992, 11.543], [5.459, 3.659, 10.548], [1.755, 9.874, 10.122], [9.418, 9.768, 7.774], [3.566, 0.998, 12.996], [7.012, 5.647, 9.896], [3.173, 6.331, 11.659], [4.452, 4.773, 9.873], [3.86, 3.095, 8.3], [1.38, 1.75, 6.872], [6.755, 5.609, 5.419], [3.003, 2.326, 18.946], [4.501, 7.621, 9.624], [10.026, 8.776, 5.426], [5.055, 3.831, 6.16], [6.174, 4.364, 11.831], [8.202, 1.383, 10.369], [8.08, 2.36, 7.866], [4.342, 7.427, 11.234], [9.714, 4.895, 11.429], [8.371, 8.66, 13.459], [10.437, 7.407, 7.624], [9.606, 3.291, 11.545], [5.292, 5.45, 6.093], [2.692, 6.386, 6.444], [2.501, 0.665, 9.517], [8.342, 5.941, 9.052], [5.875, 6.99, 11.871], [9.626, 5.396, 9.877], [0.071, 2.704, 6.785], [8.96, 0.892, 5.808], [1.992, 4.543, 9.976], [3.358, 2.217, 11.936], [0.675, 5.345, 12.039], [0.445, 9.717, 11.084], [9.948, 10.167, 6.276], [8.339, 5.241, 7.612], [8.464, 3.611, 5.594], [7.313, 1.709, 9.102], [10.347, 0.678, 11.446], [0.69, 8.998, 12.527], [4.81, 2.4, 11.303], [4.161, 2.634, 6.778], [5.199, 0.071, 7.927], [8.218, 5.172, 5.993], [0.951, 0.298, 6.273], [2.693, 2.35, 6.106], [10.4, 7.28, 5.994], [2.547, 5.174, 7.537], [3.906, 0.121, 8.905], [10.068, 8.734, 10.126], [8.208, 7.57, 8.893], [5.4, 6.366, 7.46], [3.919, 6.022, 5.409], [6.625, 0.3, 8.634], [1.715, 1.569, 8.435], [2.461, 1.702, 10.737], [4.995, 1.237, 6.801], [9.597, 8.398, 8.624], [3.162, 4.442, 8.865], [3.12, 7.67, 7.338], [1.366, 6.71, 5.592], [6.916, 5.746, 11.504], [7.961, 3.812, 17.377], [2.016, 9.049, 23.157], [2.017, 5.551, 23.162], [0.248, 3.528, 17.442], [4.259, 3.896, 19.091], [2.014, 2.049, 23.158], [2.988, 7.706, 15.226], [0.558, 5.312, 19.531], [4.179, 0.296, 19.028], [8.545, 7.64, 17.188], [6.796, 9.333, 15.678], [5.39, 5.567, 19.526], [1.153, 8.564, 15.7], [4.421, 3.802, 21.148], [2.641, 2.6, 16.008], [9.67, 3.807, 21.147], [3.166, 7.3, 22.733], [2.736, 0.232, 17.57], [8.349, 0.456, 17.176], [9.674, 7.299, 21.148], [8.307, 9.166, 19.199], [3.163, 0.3, 22.73], [6.942, 0.302, 21.344], [9.488, 7.432, 18.957], [0.58, 9.049, 21.628], [5.831, 5.551, 21.632], [1.598, 2.064, 17.535], [6.904, 9.064, 17.66], [9.667, 0.306, 21.145], [1.696, 3.802, 21.343], [9.707, 9.053, 23.096], [9.705, 2.054, 23.098], [5.921, 7.278, 17.58], [9.709, 5.551, 23.104], [3.07, 8.957, 19.312], [6.725, 5.957, 15.042], [10.142, 8.75, 14.171], [9.463, 3.781, 18.895], [6.946, 3.803, 21.342], [2.842, 5.618, 18.774], [8.255, 2.056, 19.166], [3.471, 9.391, 14.402], [4.417, 0.301, 21.148], [7.268, 5.551, 23.161], [4.458, 9.052, 23.106], [5.695, 0.318, 17.732], [6.755, 2.175, 17.689], [8.412, 0.302, 22.73], [0.336, 1.924, 19.487], [4.458, 5.549, 23.101], [8.417, 7.3, 22.732], [1.701, 7.301, 21.342], [3.163, 3.799, 22.732], [7.264, 2.053, 23.159], [6.948, 7.3, 21.344], [5.827, 2.052, 21.632], [7.267, 9.05, 23.158], [9.453, 0.416, 19.12], [1.939, 5.941, 14.707], [5.829, 9.05, 21.633], [8.545, 5.674, 18.995], [5.568, 9.02, 19.449], [0.578, 2.052, 21.629], [9.518, -0.011, 15.141], [8.415, 3.802, 22.731], [1.692, 0.3, 21.341], [1.708, 9.04, 17.782], [0.58, 5.552, 21.632], [3.366, 7.828, 17.107], [4.401, 7.337, 18.958], [4.423, 7.307, 21.151], [4.454, 2.051, 23.1], [8.334, 1.535, 13.03], [10.044, 6.63, 14.433], [5.805, 9.972, 13.251], [3.951, 8.866, 11.879], [5.392, 5.715, 14.705], [4.542, 2.842, 15.484], [0.344, 9.186, 19.366], [4.728, 4.595, 14.538], [0.946, 7.02, 18.082], [9.51, 0.267, 16.449], [5.247, 3.621, 17.377], [5.532, 2.172, 19.485], [4.726, 6.944, 14.427], [6.567, 8.004, 14.116], [7.349, 5.775, 17.112], [6.382, 1.91, 15.608], [1.499, 5.942, 18.749], [7.315, 0.47, 14.403], [0.157, 0.332, 17.251], [0.704, 6.163, 14.567]]}, "run_times": ["melt and quench of 2 cells with the learned potential PET-MAD, 64 runs (164 atoms): 2,041 to 6,182 s each on 4 vCPUs (AMD EPYC, Intel Xeon).", "r²SCAN relaxation, 128 runs (164 atoms): 115 to 1,090 s each on 16 vCPUs (AMD EPYC, Intel Xeon).", "HSE06 single point, 4 runs (164 atoms): 442 to 849 s each on 16 vCPUs (AMD EPYC, Intel Xeon)."]}